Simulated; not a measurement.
{"formula": "Sr2Sn3O8", "space_group": "P6_3mc", "property": "refractive index and optical absorption", "method": {"name": "r²SCAN by independent particles, moved to HSE06's gap, without excitons, local fields, phonons or spin–orbit coupling", "program": "dft", "known_error": "In our tests on 54 crystals with direct gaps over 1.2 eV, it missed the refractive index measured below the gap by 3% on average, while Abbe numbers were about a quarter too high, and absorption near the edge was often only half the measured."}, "notes": ["The onsets share the error of HSE06's gap. In our tests on 31 oxides and halides of Zn, Cd, Ga, In, Ge, Sn or Sb, HSE06's gap was nearly always narrower than the measured one, by 0.55 eV on average.", "The remaining notes are on the crystal's structure and ground state.", "The gap in r²SCAN is typically 20 to 30% too narrow, by our tests."], "caution": "The crystal's structure or ground state is in some doubt; see the notes after the results.", "structure": {"cell": {"a": 6.429, "c": 11.265}, "sites": [["Sr", "2b", "1/3", "2/3", 0], ["Sr", "2b", "1/3", "2/3", 0.3971], ["Sn", "6c", 0.1644, 0.8356, 0.6816], ["O", "2a", 0, 0, 0.083], ["O", "2b", "1/3", "2/3", 0.7815], ["O", "6c", 0.1568, 0.8432, 0.2706], ["O", "6c", 0.4758, 0.5242, 0.5818]], "relaxed_in": "r²SCAN", "starting_structure": "a calculated one from the Alexandria database"}, "values": {"refractive_index_at_long_wavelengths": 1.81, "electronic_permittivity": 3.27, "refractive_index_at_589_nm": 1.84, "refractive_index_at_589_nm_by_polarisation": {"across c": 1.86, "along c": 1.79}, "birefringence_at_long_wavelengths": 0.067, "birefringence_at_589_nm": 0.071, "abbe_number": 35, "onset_of_direct_absorption_at_1_per_μm_eV": 4.17, "onset_above_band_gap_eV": 0.52, "onset_of_direct_absorption_at_10_per_μm_eV": 5.27, "direct_absorption_at_589_nm_per_μm": 0, "efficiency_of_an_ideal_solar_cell_0.5_μm_thick_by_direct_absorption_percent": 0.0}, "ground_state": {"method": "r²SCAN", "program": "dft", "energy_above_hull_meV_per_atom": 126, "magnetic_order": "none"}, "notes_on_the_results": {"notes": ["Every transition is moved up by 1.09 eV, which makes the least direct gap 3.75 eV, as in HSE06. The band gap in HSE06 is 3.65 eV, and without phonons nothing is absorbed between the two.", "The transition across r²SCAN's least direct gap, at Γ, is forbidden or nearly so: its Kane energy 2|p|²/m is under 0.01 eV. The first transition at that point whose mean Kane energy is 1 eV or more lies 0.45 eV higher.", "Direct absorption that is under 1 per μm, but can still matter in a thick piece, begins at the least direct gap of 3.75 eV.", "The polarisations' onsets lie close together: their spread, from where one reaches 1 per μm to where all do, is 0.03 eV.", "Up to 11 eV, the mean ε₂, smoothed by 0.1 eV, has peaks of 3.6 at 8.6 eV and 4.5 at 9.8 eV.", "The remaining notes are on the crystal's structure and ground state.", "Another structure of this formula, one built by analogy in space group C2/m, lies 106 meV per atom below the crystal."]}, "run_times": {"this_property": ["HSE06 single point with band energies (26 atoms, 32 k-points, bands at 3 k-points): 35 s on 16 vCPUs (AMD EPYC 9R45).", "r²SCAN single point with independent-particle optics (26 atoms, 75 k-points, 214 bands, k·p interpolation between the k-points): 2.0 min on 4 vCPUs (AMD EPYC).", "r²SCAN single point with independent-particle optics (26 atoms, 75 k-points, 1 k-point for the optics, 63 empty bands): 48 s on 4 vCPUs (AMD EPYC).", "Together these used 20 vCPU-minutes."]}}